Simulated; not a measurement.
{"formula": "C14H11Cl2NO", "space_group": "Cc", "property": "orbital make-up of the electronic states", "method": {"name": "r²SCAN+rVV10, with Löwdin's projections of the states", "program": "our DFT code", "known_error": "In our tests on 61 crystals, our DFT code and VASP agreed within 0.05 eV on a centre and 1 point on a share nine times in ten, but another choice of orbitals often changes a share by 10 to 60% of itself, and typically moves a centre by 0.1 eV, or by 0.3 for an early metal's d and 0.7 for a metal's p."}, "notes": ["Our DFT code projects the states on free atoms' orbitals, made orthogonal by Löwdin's method, and our own script averages over energy, so counts and shares are approximate.", "A shell's centre is the mean energy of the middle 80% of its filled states, over all its element's atoms, and its marks are the means around their 10% and 90% points. Its count includes its share of the bonds, so a formally empty shell has one too.", "Energies are from the valence-band top, and states are counted down to −12 eV. A shell may have gaps between its marks, so its centre is a mean and needn't be a level. Weight in a distant band can pull a mark far out, and the centre too.", "The shares of the highest filled and the lowest empty state are means over any states that are degenerate with them. Those within 0.3 eV can differ, since a flatter band nearby can outweigh that state.", "The rest of the states lies in shells that aren't named, such as most elements' outer s, or in no orbital, as between the atoms.", "The remaining notes are on the crystal's structure and ground state.", "In a crystal of molecules, the gap in r²SCAN+rVV10 was typically 35 to 45% narrower than by G₀W₀ in our tests."], "caution": "Some of these results are doubtful; see the notes after them.", "values": {"filled_shells": {"C 2p": {"electrons_per_atom": 2.7, "centre_eV": -4.72, "lower_mark_eV": -9.2, "upper_mark_eV": -0.8}, "H 1s": {"electrons_per_atom": 0.7, "centre_eV": -5.5, "lower_mark_eV": -9.6, "upper_mark_eV": -3.0}, "O 2p": {"electrons_per_atom": 4.7, "centre_eV": -3.23, "lower_mark_eV": -7.0, "upper_mark_eV": -0.7}, "N 2p": {"electrons_per_atom": 3.7, "centre_eV": -5.71, "lower_mark_eV": -10.2, "upper_mark_eV": -0.9}, "Cl 3p": {"electrons_per_atom": 5.1, "centre_eV": -3.21, "lower_mark_eV": -6.5, "upper_mark_eV": -1.3}}, "shares_within_0.3_eV_of_the_valence_band_top_percent": {"C 2p": 71, "N 2p": 15, "O 2p": 8, "H 1s": 3, "Cl 3p": 1, "the rest": 1}, "shares_within_0.3_eV_of_the_conduction_band_bottom_percent": {"C 2p": 80, "O 2p": 6, "N 2p": 3, "Cl 3p": 3, "H 1s": 1, "the rest": 7}, "shares_of_the_highest_filled_state_percent": {"C 2p": 75, "N 2p": 12, "O 2p": 5, "H 1s": 4, "Cl 3p": 2, "the rest": 1}, "shares_of_the_lowest_empty_state_percent": {"C 2p": 80, "O 2p": 7, "Cl 3p": 3, "N 2p": 2, "H 1s": 1, "the rest": 7}}, "structure": {"cell": {"a": 22.365, "b": 5.834, "c": 9.52, "beta": 103.54}, "sites": [["C", "4a", 0, 0.0018, 0], ["C", "4a", 0.0248, 0.3232, 0.8653], ["C", "4a", 0.0425, 0.1572, 0.9722], ["C", "4a", 0.1097, 0.4128, 0.4487], ["C", "4a", 0.1481, 0.0948, 0.3147], ["C", "4a", 0.1605, 0.2858, 0.4048], ["C", "4a", 0.195, 0.0347, 0.7819], ["C", "4a", 0.2217, 0.3482, 0.4601], ["C", "4a", 0.2553, 0.0328, 0.3394], ["C", "4a", 0.2696, 0.2242, 0.4273], ["C", "4a", 0.4226, 0.3289, 0.3094], ["C", "4a", 0.4396, 0.4898, 0.4192], ["C", "4a", 0.4457, 0.0079, 0.664], ["C", "4a", 0.4645, 0.1679, 0.2806], ["H", "4a", 0.0141, 0.1261, 0.5835], ["H", "4a", 0.0774, 0.4902, 0.7391], ["H", "4a", 0.0901, 0.1515, 0.0321], ["H", "4a", 0.1006, 0.0435, 0.2727], ["H", "4a", 0.1844, 0.1862, 0.7149], ["H", "4a", 0.3169, 0.2758, 0.4697], ["H", "4a", 0.3757, 0.3253, 0.2447], ["H", "4a", 0.3977, -0.0145, 0.6081], ["H", "4a", 0.406, 0.3899, 0.9413], ["H", "4a", 0.4518, 0.1816, 0.7084], ["H", "4a", 0.4735, -0.002, 0.5835], ["O", "4a", 0.1062, 0.4133, 0.5761], ["N", "4a", 0.0698, 0.4799, 0.8406], ["Cl", "4a", 0.2394, 0.4142, 0.0711], ["Cl", "4a", 0.315, 0.1274, 0.8024]], "relaxed_in": "r²SCAN+rVV10", "starting_structure": "a measured one from the Crystallography Open Database"}, "ground_state": {"method": "r²SCAN+rVV10", "program": "our DFT code", "energy_above_hull_meV_per_atom": 236, "magnetic_order": "none"}, "notes_on_the_results": {"notes": ["What a shell has below the lowest energy that is counted, as in the 2s bands of N, O and F, is left out, so its count can be short. That limit may run through a band here, so the marks and centres of N 2p may depend on it."]}, "run_times": {"this_property": ["Our DFT code, r²SCAN+rVV10 single point with density of states (58 atoms, 75 k-points, 600-point k-mesh for the density of states): 9.4 min on 16 vCPUs (Intel Xeon)."]}}